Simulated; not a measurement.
{"material": "amorphous SiO₂/largely crystalline HfO₂ with an oxide layer of 50% Al and 50% Ca, at 3.6×10¹⁴ cations/cm²", "family": "thinner and thicker dipole layers between amorphous silica and largely crystalline hafnia", "design": {"dopant": "Al", "codopant": "Ca", "share": 50, "cations": 4}, "added_cations_1e14_per_cm2": {"Al": 1.81, "Ca": 1.81}, "method": "Learned potentials made this structure. NEP89 quenched the two films, and PET-MAD relaxed them, and then, with every mass set to 25 u, melted the middle of the stack at 5000 K, held it at 3200 K for 4.5 ps, cooled it to 1400 K in 9 ps and then to 100 K, and relaxed it. r²SCAN at 500 eV (PAW, Γ point, dipole correction) then relaxed it for up to 12 steps, towards 0.12 eV/Å. Atoms tagged 0 stayed where the potentials put them, and those tagged 2 moved as one body. The undoped stacks' and crystalline oxides' values were calculated beforehand in the DFT code, with the same PAW files. A threshold shift is the vacuum step of a blank, which is the same stack with a layer of HfO₂, less this stack's. The blank's layer has as many cations as this one. What HSE06 adds to the blank is taken from a blank with eight. No cell was tested for whether bonds still join the silica to the hafnia.", "check_against_measurements": "At this dose the method failed its check. With La, Al and Y, mean shifts from the blank were 0.165 V off, where predicting no shift gives 0.166, though the three came out in the measured order. From the stack with no layer, which wasn't the check's zero, they were 0.05 V off. The measured values were interpolated or scaled from other doses, and the other elements and quantities are unchecked at this one. Measured with Al alone, in other stacks: +40 mV for each 10¹⁴/cm² (Suarez-Segovia et al., IEEE Electron Device Letters), and +0.12 V for 0.56 nm of its oxide (Zheng et al., IEEE Transactions on Electron Devices, 2022). No measured shift was compared for Ca.", "limits": "There is no silicon channel, gate metal or fixed charge, and the layer was put at the interface by hand. The potentials have no explicit long-range electrostatics. PET-MAD's energies favour large dipoles more than r²SCAN's do, so it probably exaggerates differences between layers. The slab's free faces can set its gap. The melt's height is fixed by an assumed volume for each oxide, which the added thickness mostly repeats.", "note": "This is one small glass. Its step scatters from glass to glass by 0.6 to 1.2 V, depending on the layer, so only the mean of many is a prediction. A state's shares are as the DFT code divides it among the atoms, and another division would give other shares.", "zero_of_the_shifts": "The blank only adds HfO₂ to HfO₂, which should shift nothing, yet its vacuum step lies 0.21 ± 0.05 V from that of the stack with no layer, for an unknown cause. So the zero of these shifts is unsure by about that much, and those from the blank were mostly more negative than the measured ones.", "threshold_shift_of_all_cells_V": {"mean": -0.305, "standard_error": 0.076, "cells": 128, "mean_from_the_stack_with_no_layer": -0.091}, "r2SCAN": {"vacuum_step_hafnia_less_silica_eV": 0.182, "slab_gap_eV": 4.356, "highest_filled_state_shares": {"Si": 0.0, "O": 0.94, "Hf": 0.06, "Al": 0.0, "Ca": 0.0}, "lowest_empty_state_shares": {"Si": 0.01, "O": 0.39, "Hf": 0.6, "Al": 0.0, "Ca": 0.01}, "threshold_shift_V": -0.681, "largest_force_left_eV_per_angstrom": 0.116, "dopants": {"Al": {"effective_coordination_number": 3.87, "oxygen_bond_angstrom": 1.76, "share_of_its_oxygens_on_Si": 0.88, "share_of_its_oxygens_on_Hf": 0.25}, "Ca": {"effective_coordination_number": 4.97, "oxygen_bond_angstrom": 2.334, "share_of_its_oxygens_on_Si": 0.92, "share_of_its_oxygens_on_Hf": 0.67}}, "Si_O_Si_bridges": 38, "oxygens_on_one_Si": 20, "O_O_bonds": 0}, "structure_from_the_learned_potentials": {"cell_angstrom": [10.5, 10.5, 29.0], "elements": "Si O O Si Si Si Si O O Si Si O Si O O O O O O Si O O Si O O O O Si O Si O Si O O O O O O Si O O O Si O Si O Si Si O Si O Si Si O O Si O O O O O O O Si O Si O O O O O O O O O O Hf O O O O O O Hf Hf O Hf Hf Hf Hf O Hf O O Hf Hf Hf O O O O O O Hf Hf O O O O O O O Hf O O Hf O O O O O Hf O Hf O O O O O O O Hf O Hf O Hf Hf O O O Hf O Hf Hf Al Ca O O Al O O O Ca", "tags": "111001111100101010001101100110101000101010111000011100101001101101110101111211211211111112111211211121221121112122111221211122121221121121112211111111111", "positions_angstrom": [[0.152, 0.893, 13.994], [4.581, 6.78, 10.986], [4.179, 9.957, 13.07], [3.596, 3.694, 6.857], [5.059, 10.08, 8.677], [8.038, 4.574, 12.334], [3.278, 5.993, 11.245], [10.136, 0.195, 12.601], [9.786, 0.39, 15.242], [1.54, 7.815, 12.996], [6.963, 6.134, 8.444], [6.933, 4.547, 8.735], [10.203, 9.585, 11.451], [4.485, 0.013, 5.466], [6.902, 3.715, 13.156], [4.47, 0.942, 7.981], [10.445, 2.466, 13.716], [0.477, 1.61, 8.124], [4.698, 9.013, 7.529], [1.615, 8.083, 7.316], [2.17, 3.384, 13.248], [10.144, 5.791, 9.599], [4.222, 6.594, 6.81], [0.617, 4.5, 11.759], [8.164, 3.786, 10.918], [10.227, 4.294, 7.466], [6.672, 10.283, 8.843], [5.751, 9.706, 13.346], [4.404, 4.67, 13.71], [5.058, 1.201, 6.464], [9.325, 4.623, 13.298], [3.952, 9.093, 6.065], [10.165, 10.346, 10.012], [4.401, 7.62, 5.529], [2.312, 8.982, 6.107], [0.42, 6.954, 7.243], [2.546, 6.54, 12.61], [8.428, 6.353, 7.742], [4.179, 3.086, 9.863], [5.656, 6.439, 7.552], [1.245, 8.896, 11.738], [4.059, 3.789, 8.404], [0.546, 3.937, 13.338], [3.233, 1.903, 10.206], [7.238, 3.291, 9.666], [4.502, 2.638, 6.013], [7.608, 0.792, 7.944], [0.862, 3.185, 7.941], [8.03, 2.126, 8.816], [7.89, 7.771, 12.514], [0.065, 7.321, 13.336], [0.877, 5.003, 10.284], [9.959, 5.845, 7.982], [2.048, 3.235, 6.841], [8.964, 8.536, 11.568], [10.395, 0.1, 8.378], [7.661, 6.182, 12.171], [1.39, 3.783, 9.368], [3.802, 5.15, 6.208], [4.634, 9.472, 10.11], [6.39, 8.557, 12.196], [8.996, 0.065, 7.515], [0.776, 4.999, 14.621], [3.674, 3.563, 12.817], [0.916, 9.347, 8.117], [2.847, 4.768, 17.757], [5.766, 2.809, 10.184], [6.847, 7.232, 9.639], [6.688, 1.162, 6.628], [2.097, 6.079, 10.18], [2.917, 7.122, 7.725], [8.018, 7.983, 14.105], [1.005, 8.19, 19.101], [1.795, 3.942, 18.709], [2.399, 9.584, 16.882], [6.831, 0.243, 23.534], [9.548, 1.205, 17.075], [2.324, 8.29, 14.337], [8.761, 6.019, 21.893], [6.53, 8.349, 19.673], [3.729, 4.307, 11.222], [10.025, 3.979, 21.152], [4.491, 2.198, 12.727], [8.919, 8.131, 17.863], [8.159, 4.025, 18.023], [4.073, 5.11, 18.835], [2.709, 8.066, 18.228], [5.565, 6.59, 18.858], [0.177, 2.321, 20.185], [5.358, 5.82, 22.403], [9.17, 7.619, 19.794], [5.739, 2.263, 20.499], [3.95, 1.027, 16.328], [3.671, 9.411, 22.361], [5.783, 9.798, 18.544], [10.37, 5.912, 20.502], [7.697, 7.598, 21.187], [3.704, 7.519, 19.964], [0.931, 1.647, 17.05], [4.86, 8.143, 17.613], [6.743, 4.821, 23.377], [2.405, 6.268, 17.243], [0.463, 7.52, 21.657], [5.591, 9.862, 22.343], [5.244, 2.635, 17.22], [7.24, 6.668, 17.7], [7.505, 2.686, 21.444], [6.327, 6.03, 20.621], [3.79, 10.169, 19.242], [4.003, 2.304, 19.068], [2.083, 2.482, 21.278], [9.238, 2.399, 18.863], [2.835, 0.554, 21.106], [6.156, 7.89, 22.513], [8.652, 2.902, 16.487], [6.087, 4.668, 14.979], [5.813, 2.598, 15.193], [6.476, 0.275, 20.726], [4.717, 4.106, 21.38], [6.279, 1.079, 17.942], [3.604, 6.551, 22.905], [2.986, 4.06, 20.435], [9.873, 7.355, 16.356], [6.674, 7.638, 15.782], [8.639, 9.277, 21.804], [9.983, 0.811, 21.248], [6.273, 4.363, 16.929], [8.996, 2.406, 23.483], [1.421, 0.798, 19.517], [1.932, 5.645, 20.871], [4.551, 1.297, 21.93], [2.577, 0.967, 17.849], [6.651, 0.52, 13.209], [8.273, 0.935, 22.364], [7.732, 5.786, 15.188], [10.337, 9.32, 20.479], [8.397, 4.062, 22.578], [7.329, 9.133, 17.076], [9.512, 9.994, 18.461], [6.528, 3.398, 19.062], [2.554, 7.678, 21.661], [1.55, 9.609, 21.409], [3.231, 10.033, 15.013], [9.672, 6.264, 14.741], [5.627, 8.041, 10.557], [2.941, 5.893, 14.963], [1.771, 0.51, 14.1], [5.163, 6.425, 15.425], [6.07, 2.119, 13.527], [3.501, 3.887, 16.586], [5.544, 9.136, 14.863], [9.509, 5.291, 18.752], [2.87, 0.39, 11.613]]}, "structure_after_r2SCAN": {"cell_angstrom": [10.5, 10.5, 29.0], "elements": "Si O O Si Si Si Si O O Si Si O Si O O O O O O Si O O Si O O O O Si O Si O Si O O O O O O Si O O O Si O Si O Si Si O Si O Si Si O O Si O O O O O O O Si O Si O O O O O O O O O O Hf O O O O O O Hf Hf O Hf Hf Hf Hf O Hf O O Hf Hf Hf O O O O O O Hf Hf O O O O O O O Hf O O Hf O O O O O Hf O Hf O O O O O O O Hf O Hf O Hf Hf O O O Hf O Hf Hf Al Ca O O Al O O O Ca", "tags": "111001111100101010001101100110101000101010111000011100101001101101110101111211211211111112111211211121221121112122111221211122121221121121112211111111111", "positions_angstrom": [[0.316, 0.781, 13.96], [4.611, 6.746, 10.963], [4.292, 9.853, 13.034], [3.596, 3.694, 6.857], [5.059, 10.08, 8.677], [8.071, 4.5, 12.335], [3.318, 5.942, 11.221], [10.258, 0.139, 12.557], [10.038, 0.133, 15.196], [1.581, 7.733, 12.956], [6.963, 6.134, 8.444], [6.933, 4.547, 8.735], [10.271, 9.527, 11.416], [4.485, 0.013, 5.466], [6.91, 3.664, 13.132], [4.47, 0.942, 7.981], [10.542, 2.354, 13.738], [0.477, 1.61, 8.124], [4.698, 9.013, 7.529], [1.615, 8.083, 7.316], [2.222, 3.276, 13.16], [10.164, 5.794, 9.598], [4.222, 6.594, 6.81], [0.651, 4.469, 11.752], [8.179, 3.738, 10.904], [10.227, 4.294, 7.466], [6.672, 10.283, 8.843], [5.859, 9.605, 13.332], [4.441, 4.58, 13.718], [5.058, 1.201, 6.464], [9.364, 4.459, 13.29], [3.952, 9.093, 6.065], [10.178, 10.327, 9.998], [4.401, 7.62, 5.529], [2.312, 8.982, 6.107], [0.42, 6.954, 7.243], [2.592, 6.453, 12.593], [8.428, 6.353, 7.742], [4.184, 3.062, 9.854], [5.656, 6.439, 7.552], [1.296, 8.803, 11.687], [4.059, 3.789, 8.404], [0.604, 3.83, 13.312], [3.241, 1.878, 10.198], [7.238, 3.284, 9.658], [4.502, 2.638, 6.013], [7.608, 0.792, 7.944], [0.862, 3.185, 7.941], [8.03, 2.126, 8.816], [7.979, 7.702, 12.494], [0.11, 7.223, 13.286], [0.893, 5.001, 10.288], [9.959, 5.845, 7.982], [2.048, 3.235, 6.841], [9.024, 8.49, 11.535], [10.395, 0.1, 8.378], [7.775, 6.116, 12.135], [1.39, 3.783, 9.368], [3.802, 5.15, 6.208], [4.655, 9.452, 10.106], [6.465, 8.466, 12.181], [8.996, 0.065, 7.515], [0.841, 4.901, 14.573], [3.737, 3.489, 12.797], [0.916, 9.347, 8.117], [3.185, 4.491, 17.726], [5.772, 2.775, 10.151], [6.865, 7.226, 9.635], [6.688, 1.162, 6.628], [2.132, 6.054, 10.162], [2.917, 7.122, 7.725], [8.107, 7.904, 14.082], [1.451, 7.835, 19.143], [2.147, 3.606, 18.635], [2.763, 9.283, 16.853], [7.189, -0.183, 23.504], [9.812, 0.774, 17.086], [2.368, 8.215, 14.288], [9.118, 5.593, 21.864], [6.99, 7.955, 19.61], [3.781, 4.264, 11.202], [10.383, 3.553, 21.123], [4.566, 2.127, 12.69], [9.083, 7.756, 17.88], [8.484, 3.587, 18.025], [4.426, 4.736, 18.803], [3.111, 7.798, 18.233], [5.891, 6.221, 18.845], [0.51, 1.89, 20.163], [5.716, 5.393, 22.374], [9.559, 7.189, 19.763], [6.087, 1.892, 20.483], [4.137, 0.861, 16.256], [4.029, 8.985, 22.332], [6.163, 9.481, 18.612], [10.725, 5.489, 20.481], [8.055, 7.171, 21.158], [4.135, 7.133, 19.942], [1.193, 1.244, 17.099], [5.238, 7.865, 17.614], [7.101, 4.395, 23.348], [2.736, 6.002, 17.276], [0.821, 7.094, 21.628], [5.949, 9.436, 22.314], [5.522, 2.369, 17.197], [7.488, 6.402, 17.596], [7.862, 2.26, 21.414], [6.669, 5.631, 20.575], [4.119, 9.791, 19.222], [4.283, 1.966, 19.055], [2.44, 2.056, 21.249], [9.53, 1.963, 18.875], [3.193, 0.128, 21.076], [6.514, 7.464, 22.484], [8.908, 2.457, 16.494], [6.118, 4.515, 15.036], [5.974, 2.415, 15.156], [6.834, -0.151, 20.697], [5.074, 3.68, 21.351], [6.496, 0.79, 17.986], [3.962, 6.125, 22.876], [3.335, 3.628, 20.387], [10.037, 7.08, 16.333], [6.741, 7.492, 15.803], [8.997, 8.851, 21.775], [10.341, 0.385, 21.219], [6.61, 4.077, 16.927], [9.353, 1.98, 23.453], [1.762, 0.382, 19.512], [2.289, 5.219, 20.842], [4.909, 0.871, 21.9], [2.891, 0.642, 17.854], [6.745, 0.422, 13.168], [8.631, 0.509, 22.335], [7.735, 5.688, 15.057], [10.694, 8.901, 20.46], [8.755, 3.636, 22.549], [7.594, 8.927, 17.066], [9.816, 9.581, 18.482], [6.83, 3.07, 19.064], [2.912, 7.252, 21.632], [1.907, 9.183, 21.38], [3.37, 9.908, 14.96], [9.702, 6.144, 14.668], [5.647, 8.023, 10.561], [2.996, 5.826, 14.96], [1.942, 0.441, 14.008], [5.219, 6.256, 15.523], [6.156, 2.022, 13.475], [3.87, 3.699, 16.504], [5.64, 9.004, 14.838], [9.805, 4.869, 18.74], [2.93, 0.394, 11.674]]}, "run_times": ["melt and quench of 2 cells with the learned potential PET-MAD, 64 runs (153 atoms): 3,004 to 7,152 s each on 4 vCPUs (AMD EPYC).", "r²SCAN relaxation, 128 runs (153 atoms): 80 to 699 s each on 16 vCPUs (AMD EPYC, Intel Xeon).", "HSE06 single point, 4 runs (153 atoms): 375 to 753 s each on 16 vCPUs (AMD EPYC, Intel Xeon)."]}